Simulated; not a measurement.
{"property": "migration barrier of a dopant or an impurity", "host": "SiC", "host_structure": "3C", "guest": "O", "defect": "interstitial O", "charge": 0, "unpaired_electrons": 0, "choice_of_charge": "A rough first look in r²SCAN tried the charges +2, 0 and −2. This one was taken as the lowest of those over part of the gap. It needn't be the stable one at a given Fermi level.", "definition": "The highest point of the lowest path that was found on which the guest can travel without end in at least one direction, counted from the defect's lowest form (a form is a relaxed local minimum), at a fixed charge and spin. As for diffusion in equilibrium, the path needn't pass through that form, though a guest that starts there has to get out of it first. The guest may take a host atom's site while that atom stays beside it (within 3.3 Å for the lowest form, unless the path has a lower one, and about 4.7 Å on the way, or 0.3 Å more in the larger cell). It leaves out the energy to form the defect, and any trapping at others.", "method": "Plane-wave PAW DFT in our DFT code, on the host's r²SCAN lattice, with the supercell fixed and all atoms free. Forms were relaxed from many starts and joined by climbing-image elastic bands, in r²SCAN at 420 eV, in 128 sites with one mean-value k-point. The search then went on from its low forms and hops in 250 sites with one mean-value k-point. In all it took 61 relaxations and 50 bands in r²SCAN. r²SCAN's barrier is from single points on the deciding structures, at 520 eV with 2×2×2 k-points. HSE06's adds to each of those the change from r²SCAN to HSE06 in the 128-site cell, where both relaxed the forms and the bands. HSE06 had no search of its own. The barrier has no spin polarisation. Single points at 420 eV, with the searches' k-points, then tested the lowest form and the highest saddle against r²SCAN's triplet and, if that lay under 2.5 eV above, against a start with opposite spins. Warnings about magnetism can come from those. There is no zero-point, thermal, spin–orbit or added dispersion term.", "known_errors": "Against measured barriers of interstitials, r²SCAN missed 13 in covalent semiconductors, mostly silicon, by 0.11 eV on average (at worst 0.75 too low); 5 of H, Li and He in TiO₂, SnO₂ and In₂O₃ by 0.42 eV on average (at worst 1.15 too low); and 10 loosely measured ones, most in nitrides, by 0.43 eV on average (at worst 1.15 too low). HSE06 did about as well. None was of a halogen or in HfO₂, ZrO₂ or Al₂O₃, and a measured barrier can include trapping or be along a harder direction. The search can miss a lower form or path. A second one, with other random starts and twice the effort, moved 3 of 97 barriers by over 0.1 eV. VASP, on the same structures, came within 0.02 eV of 18 r²SCAN barriers of closed-shell defects in hosts with a gap, on average, and 0.11 at worst.", "doubts": ["Some of these results are doubtful; see the notes after them."], "migration_barrier_eV": {"r2SCAN": 2.85, "HSE06": 3.14}, "r2SCAN_barrier_is_for_travel": "in all three dimensions", "directions": {"about": "These are r²SCAN's as relaxed, and those by extent count from form A. Directions and planes are in the conventional cell, and stand for their equivalents, which together may span more dimensions than one path does. All but the lowest had a lighter search, and so are upper bounds.", "r2SCAN_barriers_by_extent_of_travel_eV": {"in all three dimensions": 2.9}}, "path": {"about": "Structures and energies here are r²SCAN's as relaxed, before the final single points, and energies count from form A. A letter stands for all of a form's copies by symmetry, and a hop may be taken either way. Up to five of the lowest forms are listed, with those on the path. Other atoms than those named may lie well off their sites. A hop's end can differ from its form's energy, since with few k-points the copies do, and since nearly alike structures count as one form.", "forms": {"A": {"r2SCAN_energy_eV": 0.0, "is": "O 1.0 Å from a site of C. Nearest to the guest are 1 C at 1.40 Å and 1 Si at 1.57 Å."}, "B": {"r2SCAN_energy_eV": 3.14, "is": "O between the sites. Nearest to the guest are 4 Si at 1.78 to 1.87 Å."}}, "hops": [{"hop": 1, "between": ["A", "A"], "largest_moves": "O by 2.1 Å", "r2SCAN_energies_along_it_eV": [0.0, 0.01, 0.01, 0.68, 2.9, 0.53, 0.09, 0.09, 0.09], "is_the_highest": true}, {"hop": 2, "between": ["A", "A"], "largest_moves": "O by 1.7 Å", "r2SCAN_energies_along_it_eV": [0.0, 0.01, 0.01, 0.09, 1.17, 0.06, 0.01]}], "a_sequence_of_hops_that_repeats": [1, 2], "at_the_highest_saddle": "Nearest to the guest are 1 Si at 1.56 Å and 2 C at 1.85 to 1.86 Å."}, "r2SCAN_as_relaxed_by_sites_in_the_supercell_eV": {"128": 2.6, "250": 2.9, "128, for the larger cell's form and saddle": 2.57}, "structures": {"about": "The cells are the host's r²SCAN ones. The atoms are those within 4.5 Å of the guest, in Å from it, as r²SCAN relaxed them. The saddle needn't lie beside the lowest form.", "space_group": "F-43m (216)", "conventional_cell_ang": [[4.356, 0.0, 0.0], [0.0, 4.356, 0.0], [0.0, 0.0, 4.356]], "supercell_ang": [[0.0, 10.891, 10.891], [10.891, 0.0, 10.891], [10.891, 10.891, 0.0]], "lowest_form": ["O 0.00 0.00 0.00", "C 0.34 -1.00 -0.91", "Si -1.25 0.64 0.72", "Si 1.28 0.31 -1.83", "C 0.02 1.61 1.69", "Si 1.27 -1.92 0.40", "C -2.18 1.52 -0.60", "C 2.24 1.44 -0.64", "C -2.17 -0.69 1.60", "Si -1.01 -1.88 -1.80", "C 2.24 -0.72 1.52", "Si 1.14 2.54 0.47", "Si 1.13 0.39 2.63", "C 0.08 1.43 -2.79", "Si -1.01 2.53 -1.70", "C 0.08 -2.88 1.52", "Si -1.01 -1.79 2.62", "Si 3.34 0.36 0.44", "C -2.10 -0.72 -2.80", "C -2.10 -2.89 -0.63", "Si -3.20 0.37 -1.70", "C 0.07 3.63 -0.62", "Si -3.20 -1.79 0.46", "C 0.07 -0.71 3.72", "C 2.35 -0.75 -2.90", "C 2.34 -2.98 -0.67", "Si -1.04 2.65 2.73", "Si -1.01 0.36 -3.89", "C 0.11 -2.94 -2.85", "Si -1.01 -3.98 0.45", "Si -3.25 2.61 0.48", "Si -3.24 0.39 2.69", "Si 3.39 -1.84 -1.75", "C -4.29 -0.71 -0.62", "Si 1.19 -1.83 -3.93"], "highest_saddle": ["O 0.00 0.00 0.00", "Si 0.00 -0.01 1.56", "C -1.31 1.31 -0.02", "C 1.31 -1.32 -0.02", "Si -0.04 2.21 -1.01", "Si 2.22 -0.04 -1.01", "Si -2.22 0.03 -1.01", "Si 0.04 -2.23 -1.01", "C 1.09 1.08 -2.07", "C -1.09 -1.10 -2.07", "C 1.12 1.11 2.38", "C -1.12 -1.12 2.38", "Si 0.00 -0.01 -3.15", "Si 2.17 2.16 1.19", "Si -2.17 -2.18 1.19", "Si -2.23 2.22 1.24", "Si 2.23 -2.24 1.23", "C 1.07 3.25 0.12", "C 3.26 1.06 0.12", "C -3.26 -1.08 0.12", "C -1.07 -3.26 0.12", "C -1.10 3.30 -2.10", "C -3.31 1.09 -2.10", "C 3.31 -1.11 -2.10", "C 1.10 -3.31 -2.10", "Si -0.02 2.20 3.43", "Si 2.21 -0.03 3.43", "Si -2.21 0.01 3.43", "Si 0.02 -2.22 3.43", "C -1.10 3.27 2.32", "C -3.28 1.09 2.32", "C 3.28 -1.10 2.32", "C 1.10 -3.29 2.32", "Si 2.17 2.17 -3.15", "Si -2.17 -2.18 -3.15", "Si -2.19 2.18 -3.17", "Si 2.19 -2.20 -3.17"]}, "notes_on_the_results": {"doubts": ["r²SCAN's barrier changed by +0.33 eV from the smaller supercell to the larger, so it may not be converged in the cell's size."]}, "warnings_in_any_run_including_those_set_aside": {"cutoff_below_recommended": "The cutoff of 420 eV is below the recommended 500 eV.", "lost_moment": "An atom or the cell lost its initial magnetic moment.", "barrier_in_doubt": "The path is highest at an end point, so it has no barrier, to the accuracy of force_tolerance.", "neb_end_point": "The last end point has a residual force of 0.0747 eV/Å, so the barrier from this end point is underestimated."}, "run_times": ["a first look at one charge, with several r²SCAN relaxations side by side, in our DFT code (129 atoms): 218 s on 16 vCPUs (AMD EPYC).", "a stretch of the search, which is many r²SCAN relaxations and elastic bands, in our DFT code, 2 runs (129 to 251 atoms): 2,801 to 3,399 s each on 16 vCPUs (AMD EPYC).", "r²SCAN single point, in our DFT code, 2 runs (129 atoms): 16 to 20 s each on 16 vCPUs (AMD EPYC).", "r²SCAN single point, at the higher cutoff and on the finer mesh, in our DFT code, 3 runs (251 atoms): 90 to 115 s each on 16 vCPUs (AMD EPYC).", "relaxations in r²SCAN and then in HSE06, in our DFT code (129 atoms): 92 s on 16 vCPUs (AMD EPYC).", "elastic bands in r²SCAN and then in HSE06, with their ends' relaxations, in our DFT code, 2 runs (129 atoms): 423 to 542 s each on 16 vCPUs (AMD EPYC).", "HSE06 single point, in our DFT code (129 atoms): 61 s on 16 vCPUs (AMD EPYC).", "r²SCAN single points that test a closed shell against spin-polarised states, in our DFT code (251 atoms): 237 s on 16 vCPUs (AMD EPYC).", "r²SCAN and HSE06 single points that test a closed shell against spin-polarised states, in our DFT code, 2 runs (129 atoms): 269 to 373 s each on 16 vCPUs (AMD EPYC)."]}